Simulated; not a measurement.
{"formula": "RhTaO4", "space_group": "I4_1md", "property": "spontaneous polarisation and its reversal", "method": {"name": "r²SCAN, with a search for a non-polar structure from which the Berry phase could be followed, at 0 K", "program": "The DFT code, with our own scripts for that search", "known_error": "In our tests on eight crystals a second program repeated the reference's energy within about 4 meV per atom, but those references all had sound paths to their crystals, and lay less than 200 meV per atom above them."}, "notes": ["The reference was relaxed with its symmetry held, and is given with its own axes, origin and order of sites.", "The values leave out spin–orbit coupling.", "The remaining notes are on the crystal's structure and ground state.", "In our tests on compounds of Rh, Ir, Pd, Pt or Au with oxygen or a halogen, the gap in r²SCAN was typically 30 to 50% narrower than HSE06's, which may itself be too wide."], "caution": "Some of these results are doubtful; see the notes after them.", "values": {"spontaneous_polarisation_μC_per_cm2": null, "switching_barrier_upper_bound_meV_per_atom": null, "polar_well_depth_upper_bound_meV_per_atom": null, "ideal_switching_field_upper_bound_MV_per_cm": null, "reference_energy_above_the_crystal_meV_per_atom": 585, "reference_structure": {"space_group": "I4_1/amd", "origin_choice": 2, "cell": {"a": 6.761, "c": 6.559}, "sites": [["Rh", "4a", 0, 0.75, 0.125], ["Ta", "4b", 0, 0.25, 0.375], ["O", "16h", 0, 0.0368, 0.196]]}}, "structure": {"cell": {"a": 6.681, "c": 6.031}, "sites": [["Rh", "4a", 0, 0, 0], ["Ta", "4a", 0, 0, 0.4871], ["O", "8b", 0, 0.1972, 0.7416], ["O", "8b", 0, 0.2016, 0.2599]], "relaxed_in": "r²SCAN", "starting_structure": "a calculated one from the Materials Project"}, "ground_state": {"method": "r²SCAN", "program": "dft", "energy_above_hull_meV_per_atom": 12, "magnetic_order": "none"}, "notes_on_the_results": {"notes": ["No polarisation or barrier is given. The reference is a non-polar structure halfway to the reversed crystal, but it has no gap, or one under 0.15 eV, in r²SCAN (whose gaps are usually too narrow). Each atom is taken straight to a nearby place of its kind in the reversed copy, so routes on which a group turns far, and most on which layers slide, aren't tried.", "Another reference, in space group I4_1/amd, lies 670 meV per atom above the crystal. It gives no polarisation, since it has no gap, or one under 0.15 eV, in r²SCAN (whose gaps are usually too narrow).", "The reference lies so high that it says little of how firmly the crystal is polar, and no depth is given for the polar well.", "The search went on to far references, which take a large shear, or a shift of over 1.2 Å for some atom or 0.56 Å as a root mean square. Their paths' values are printed only for comparison, since a real crystal may well not switch by so long a route.", "A far one, in space group C2/c, lies 623 meV per atom above the crystal. Its unrelaxed path's barrier is 925 meV per atom, and it carries 19.8 μC/cm².", "The remaining notes are on the crystal's structure and ground state.", "The crystal lies 12 meV per atom above another structure of this formula, one from our own calculations in space group P-42_1m."]}, "run_times": {"this_property": ["r²SCAN relaxation, 3 runs (12 atoms, 4×4×4 k-mesh): from 16 s (9 steps) to 62 s (16 steps) on 4 vCPUs (AMD EPYC), summing to 96 s.", "r²SCAN relaxation, 3 runs (12 atoms): from 7 s (256 k-points, 5 steps) to 12 s (120 k-points, 7 steps) on 16 vCPUs (AMD EPYC), summing to 28 s.", "r²SCAN single point, 3 runs (12 atoms): from 16 s (9×9×9 k-mesh) to 19 s (275 k-points) on 4 vCPUs (AMD EPYC), summing to 53 s.", "r²SCAN single point with band energies (12 atoms, 175 k-points, bands at 252 k-points): 15 s on 16 vCPUs (AMD EPYC).", "r²SCAN single point with band energies, 2 runs (12 atoms, 175 k-points): 15 s (bands at 10 k-points) and 17 s (bands at 24 k-points) on 4 vCPUs (AMD EPYC).", "r²SCAN single point with Berry-phase polarisation, 10 runs (12 atoms, 8×8×8 k-mesh): 27 to 57 s each on 16 vCPUs (AMD EPYC), summing to 6.7 min.", "r²SCAN single point with Berry-phase polarisation (12 atoms, 8×8×8 k-mesh): 62 s on 4 vCPUs (AMD EPYC).", "Together these used 2.2 vCPU-hours."]}}